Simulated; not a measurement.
{"formula": "CoSO4", "space_group": "Pnma", "property": "surface energy and band edges", "of": {"face": "(1 1 0)", "termination": "O, with O at 0.97 Å beneath it as cut"}, "method": {"name": "r²SCAN+U (U = 2.3 eV on Co) on a slab, with HSE06 for the band edges that are marked so", "program": "dft", "known_error": "Magnets with a gap are untested, and on ten faces of other crystals ionisation energies were on average 0.8 eV too low in r²SCAN and 0.4 eV off in HSE06, and up to 1.7 and 1.1 too low. No slab in those tests had a U."}, "notes": ["The slab was started in the crystal's magnetic order, and no other was tried at the face.", "The band edges are the crystal's own, and leave out the face's states in the gap.", "The moments are sizes, for each element's outermost atoms, however deep those lie. Each is within a sphere whose radius is about 0.4 of its atom's shortest bond, so a change in that bond at the face changes the value by that alone.", "The cut isn't flat, but goes round some atoms.", "The cut breaks 11.6 Co–O (2.00 to 2.26 Å) bonds per nm², for the two new faces together.", "In the slab's middle, the orbitals that have a U started from the crystal's own filling. Near its faces they went on from a thinner slab's, which had started from that too. The free atoms were slightly shaken. The outer ions' other fillings weren't searched, and one may lie lower.", "The slab is bare and stoichiometric. A learned potential (PET-OMat) chose its cut and starting positions, from which r²SCAN+U relaxed it, with its middle held. A reconstruction may have been missed.", "The remaining notes are on the crystal's structure and ground state.", "In our tests on oxides, the gap in r²SCAN with a U missed measured ones by 0.5 eV on average, and was about as often too wide as too narrow.", "r²SCAN+U can choose the wrong magnetic order, or give one to a crystal that really has none."], "caution": "Some of these results are doubtful; see the notes after them.", "values": {"surface_energy_J_per_m2": 0.59, "ionisation_energy_eV": 8.23, "electron_affinity_eV": 4.43, "ionisation_energy_hse06_eV": 8.86, "electron_affinity_hse06_eV": 3.84, "gap_at_face_eV": 2.93, "filled_surface_states_above_valence_top_eV": 0.38, "empty_surface_states_below_conduction_bottom_eV": 0.49, "tensile_surface_stress_averaged_over_directions_N_per_m": 0.9, "outer_atoms_move_out_from_slab_middle_A": {"O": 0.06}, "moment_within_spheres_of_topmost_atoms_μB": {"Co": 2.55}, "their_moment_within_spheres_in_the_crystal_μB": {"Co": 2.61}}, "structure": {"cell": {"a": 8.637, "b": 6.693, "c": 4.745}, "sites": [["Co", "4a", 0, 0, 0], ["S", "4c", 0.1792, 0.25, 0.4784], ["O", "4c", 0.1259, 0.25, 0.7762], ["O", "4c", 0.3533, 0.25, 0.4621], ["O", "8d", 0.1259, 0.0665, 0.341]], "relaxed_in": "r²SCAN+U (U = 2.3 eV on Co)", "starting_structure": "a measured one from the Crystallography Open Database", "slab": {"atoms": 72, "thickness_A": 15.9, "surface_cell": {"a": 4.74, "b": 10.93, "gamma": 90.0}}}, "ground_state": {"method": "r²SCAN+U", "program": "dft", "energy_above_hull_meV_per_atom": 0, "magnetic_order": "antiferromagnetic"}, "notes_on_the_results": {"notes": ["In HSE06 the crystal and the slab may have their open shells in different states, so its band edges are less sure."]}, "run_times": {"this_property": ["The learned potential PET-OMat, first guess at the structure, which DFT may not use (24 atoms): 7 s on 4 vCPUs (Intel Xeon).", "The learned potential PET-OMat, screening and relaxations of candidate slabs, 4 runs: from 2.0 min (at most 96 atoms, 1 face) to 8.8 min (at most 96 atoms, 12 faces) on 16 vCPUs, summing to 19 min.", "r²SCAN+U relaxation in a fixed cell, 11 runs (spin-polarised): from 39 s (24 atoms, 45 k-points, 6 steps) to 4.3 min (72 atoms, 12 k-points, cell with vacuum, 8 steps) on 16 vCPUs (AMD EPYC), summing to 29 min.", "r²SCAN+U single point, 15 runs (spin-polarised): from 11 s (24 atoms, 45 k-points) to 3.0 min (120 atoms, 9 k-points, cell with vacuum) on 16 vCPUs (AMD EPYC), summing to 14 min.", "r²SCAN+U single point with band energies, 5 runs (spin-polarised): from 11 s (24 atoms, 45 k-points, bands at 1 k-point) to 6.6 min (120 atoms, 9 k-points, bands at 20 k-points, cell with vacuum) on 16 vCPUs (AMD EPYC), summing to 17 min.", "r²SCAN+U single point with band energies (24 atoms, 24 k-points, bands at 1 k-point, spin-polarised): 20 s on 4 vCPUs (AMD EPYC).", "HSE06 single point with band energies (24 atoms, 24 k-points, bands at 3 k-points, spin-polarised): 99 s on 16 vCPUs (AMD EPYC).", "HSE06 single point, unfinished (72 atoms, 4 k-points, spin-polarised, cell with vacuum): 5.0 h on 16 vCPUs (AMD EPYC).", "HSE06 single point, 3 runs (48 atoms, 6 k-points, spin-polarised, cell with vacuum): 43 min to 2.2 h each on 16 vCPUs (AMD EPYC), summing to 4.2 h.", "Together these used 168 vCPU-hours.", "These runs were for 4 cuts of its faces together."]}}